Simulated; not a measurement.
{"material": "AlN with Sr on 8.33% of the cation sites and Hf on 8.33% of the cation sites, stress-free", "series": ["AlN with 4 X on cation sites and 4 Hf on cation sites, in a cell of 48 formula units, stress-free: the element X changes", "AlN with 4 Sr on cation sites and 4 X on cation sites, in a cell of 48 formula units, stress-free: the element X changes", "AlN with n Sr on cation sites and n Hf on cation sites, in a cell of 48 formula units, stress-free: the number n changes"], "method": "Plane-wave PAW DFT in our DFT code, with static nuclei, in a neutral periodic cell of 48 formula units, Al40Sr4Hf4N48. Structures were searched with the learned potential PET-MAD, which also proposed the steps, and relaxed on r²SCAN+rVV10's forces at the k-point (¼, ¼, ¼). Values in r²SCAN, PBEsol and LDA are each relaxed again in that functional, on its own lattice, and HSE06's are single points on the r²SCAN+rVV10 structures. Energies, gaps and charges are taken on four k-points that include Γ, after a search for lower electronic states, which also tries spin in the main method, and in the others if the gap is narrow. A gap is between the last filled and the first empty level there, a defect's included. The smooth cutoff is centred at 570 eV, or 510 eV in HSE06. The cell's size and c/a are free, and it keeps its hexagonal or cubic shape. The cations are in one fixed quasi-random arrangement. Coordinations are Hoppe's effective ones, with their weighted bond lengths. The layered structure is the wurtzite's own cell, relaxed with each column's mean buckling held at zero, so it needn't be a minimum. Rock salt and zinc blende have a quasi-random arrangement of their own. Two cells' levels are lined up by the mean electrostatic potential at their N atoms. There is no vibrational, surface or interface energy.", "known_errors": ["The checks against measurements give mean differences, for r²SCAN+rVV10 unless another method is named. Our marks were set beforehand. A value's is in brackets, and changes between compositions or stresses have to be within 50% of their size, with 80% going the right way.", "The lattice constant a, against AlScN and GaScN films: 0.8% off on 13 values (mark 1%); the changes are 31% off; 9 of 9 go the right way. This met our marks.", "The ratio c/a, against AlScN, AlBN, GaScN and ZnMgO films: 0.9% off on 20 values (mark 1.5%); the changes are 33% off; 12 of 12 go the right way. This met our marks.", "The HSE06 gap, against AlScN, AlBN, AlYN and ZnMgO films: 12% off on 13 values (mark 10%); the changes are 39% off; 7 of 8 go the right way. This missed our marks.", "The dopant's share past which rock salt is lower than wurtzite, against where it first appears in films: 33% off on 4 values (mark 25%). This missed our marks. It's 49% against 35 to 40% in AlScN, 37% against 58% in ZnMgO, and 19% against 30% in AlCrN.", "Other dopants weren't checked, nor the effects of vacancies or strain.", "VASP's r²SCAN+rVV10 differs by 1% on 7 energies (of 339 meV per formula unit on average).", "In undoped crystals, on 33 energies (of 350 meV per formula unit on average), the differences from the RPA are 3% for r²SCAN+rVV10, 5% for r²SCAN, 9% for PBEsol, 6% for LDA and 4% for HSE06.", "A doped cell's stress-free phases are searched twice, the second time harder. So a lower form may remain.", "Another quasi-random arrangement of the dopants changed 36 energies between phases by 5% on average, and 27 meV per formula unit at most."], "energy_over_the_wurtzite_phase_meV_per_formula_unit": {"layered hexagonal (held flat)": {"r²SCAN+rVV10": 262.5, "r²SCAN": 271.0, "PBEsol": 216.8, "LDA": 217.1, "HSE06": 256.0, "methods_agree_on_the_sign": "yes"}, "rock salt": {"r²SCAN+rVV10": 380.2, "r²SCAN": 419.2, "PBEsol": 284.6, "LDA": 278.0, "HSE06": 378.2, "methods_agree_on_the_sign": "yes"}, "zinc blende": {"r²SCAN+rVV10": 51.5, "r²SCAN": 51.8, "PBEsol": 49.0, "LDA": 49.4, "HSE06": 56.1, "methods_agree_on_the_sign": "yes"}}, "lowest_of_these": {"r²SCAN+rVV10": "wurtzite", "r²SCAN": "wurtzite", "PBEsol": "wurtzite", "LDA": "wurtzite", "HSE06": "wurtzite"}, "changes": {"from": "AlN, stress-free", "the layered hexagonal (held flat) phase's energy over the wurtzite phase's, in meV per formula unit": {"r²SCAN+rVV10": 45.1, "r²SCAN": 43.6, "PBEsol": 32.1, "LDA": 35.9, "HSE06": 40.1, "methods_agree_on_the_sign": "yes"}, "the rock salt phase's energy over the wurtzite phase's, in meV per formula unit": {"r²SCAN+rVV10": 79.3, "r²SCAN": 77.0, "PBEsol": 75.9, "LDA": 84.0, "HSE06": 87.8, "methods_agree_on_the_sign": "yes"}, "the zinc blende phase's energy over the wurtzite phase's, in meV per formula unit": {"r²SCAN+rVV10": 3.6, "r²SCAN": 3.5, "PBEsol": 4.5, "LDA": 4.3, "HSE06": 3.8, "methods_agree_on_the_sign": "yes"}, "the wurtzite phase's gap, in eV": {"r²SCAN+rVV10": -2.15, "r²SCAN": -2.14, "PBEsol": -1.77, "LDA": -2.1, "HSE06": -2.09, "methods_agree_on_the_sign": "yes"}, "the wurtzite phase's last filled and first empty levels, in eV": {"HSE06": [0.91, -1.17]}}, "phases": {"wurtzite": {"search": "PET-MAD relaxed 51 starts, of which 51 kept this phase, and r²SCAN+rVV10 refined 2.", "r²SCAN+rVV10": {"a_A": 3.215, "c_A": 5.089, "c_over_a": 1.583, "mean_u": 0.3851, "least_and_most_buckling_of_a_column_A": [0.22, 0.72], "volume_per_cation_site_A3": 22.78, "by_element": {"Al": {"coordination": 3.9, "bond_A": 1.905, "bader_charge_e": 2.49}, "Sr": {"coordination": 4.1, "bond_A": 2.373, "bader_charge_e": 1.42}, "Hf": {"coordination": 4.1, "bond_A": 2.058, "bader_charge_e": 2.34}, "N": {"coordination": 3.7, "bond_A": 1.919, "bader_charge_e": -2.39}}}, "r²SCAN": {"a_A": 3.22, "c_A": 5.098}, "PBEsol": {"a_A": 3.222, "c_A": 5.089}, "LDA": {"a_A": 3.197, "c_A": 5.047}, "gap_eV": {"r²SCAN+rVV10": 2.74, "r²SCAN": 2.76, "PBEsol": 2.34, "LDA": 2.32, "HSE06": 3.54}}, "layered hexagonal (held flat)": {"r²SCAN+rVV10": {"a_A": 3.405, "c_A": 4.342, "c_over_a": 1.275, "mean_u": 0.5, "least_and_most_buckling_of_a_column_A": [0.0, 0.0], "volume_per_cation_site_A3": 21.79, "by_element": {"Al": {"coordination": 4.2, "bond_A": 1.952, "bader_charge_e": 2.51}, "Sr": {"coordination": 4.9, "bond_A": 2.346, "bader_charge_e": 1.38}, "Hf": {"coordination": 4.8, "bond_A": 2.1, "bader_charge_e": 2.37}, "N": {"coordination": 4.0, "bond_A": 1.969, "bader_charge_e": -2.4}}}, "r²SCAN": {"a_A": 3.409, "c_A": 4.352}, "PBEsol": {"a_A": 3.416, "c_A": 4.325}, "LDA": {"a_A": 3.39, "c_A": 4.284}, "gap_eV": {"r²SCAN+rVV10": 2.6, "r²SCAN": 2.62, "PBEsol": 2.2, "LDA": 2.16, "HSE06": 3.35}, "last_filled_and_first_empty_levels'_shifts_from_the_wurtzite_phase_eV": {"HSE06": [0.49, 0.3]}}, "rock salt": {"search": "PET-MAD relaxed 51 starts, of which 51 kept this phase, and r²SCAN+rVV10 refined 2.", "r²SCAN+rVV10": {"a_A": 4.234, "volume_per_cation_site_A3": 18.97, "by_element": {"Al": {"coordination": 5.3, "bond_A": 2.033, "bader_charge_e": 2.52}, "Hf": {"coordination": 5.7, "bond_A": 2.156, "bader_charge_e": 2.4}, "Sr": {"coordination": 5.9, "bond_A": 2.368, "bader_charge_e": 1.38}, "N": {"coordination": 5.1, "bond_A": 2.051, "bader_charge_e": -2.41}}}, "r²SCAN": {"a_A": 4.251}, "PBEsol": {"a_A": 4.232}, "LDA": {"a_A": 4.197}, "gap_eV": {"r²SCAN+rVV10": 2.84, "r²SCAN": 2.88, "PBEsol": 2.3, "LDA": 2.26, "HSE06": 3.58}, "last_filled_and_first_empty_levels'_shifts_from_the_wurtzite_phase_eV": {"HSE06": [0.05, 0.08]}}, "zinc blende": {"search": "PET-MAD relaxed 51 starts, of which 51 kept this phase, and r²SCAN+rVV10 refined 2.", "r²SCAN+rVV10": {"a_A": 4.5, "volume_per_cation_site_A3": 22.79, "by_element": {"Al": {"coordination": 4.0, "bond_A": 1.906, "bader_charge_e": 2.48}, "Hf": {"coordination": 4.0, "bond_A": 2.052, "bader_charge_e": 2.3}, "Sr": {"coordination": 4.0, "bond_A": 2.385, "bader_charge_e": 1.41}, "N": {"coordination": 3.7, "bond_A": 1.918, "bader_charge_e": -2.38}}}, "r²SCAN": {"a_A": 4.507}, "PBEsol": {"a_A": 4.507}, "LDA": {"a_A": 4.471}, "gap_eV": {"r²SCAN+rVV10": 2.37, "r²SCAN": 2.41, "PBEsol": 1.93, "LDA": 1.93, "HSE06": 3.11}, "last_filled_and_first_empty_levels'_shifts_from_the_wurtzite_phase_eV": {"HSE06": [-0.08, -0.51]}}}, "r²SCAN+rVV10_structure_of_the_wurtzite_phase": {"cell_A": [[9.646, 0.0, 0.0], [0.0, 11.139, 0.0], [0.0, 0.0, 10.177]], "fractional_positions": {"Al": "0.0013 0.9984 0.9987; 0.1627 0.2469 0.9947; 0.9996 0.1620 0.2468; 0.1580 0.4053 0.2496; 0.9958 0.9979 0.5012; 0.1568 0.2548 0.4985; 0.9955 0.1649 0.7475; 0.1594 0.4060 0.7468; 0.0082 0.5031 0.9928; 0.1572 0.7547 0.0080; 0.0008 0.6716 0.2556; 0.1578 0.9251 0.2494; 0.9939 0.5021 0.5087; 0.1527 0.7569 0.5009; 0.9970 0.6693 0.7486; 0.1556 0.9180 0.7572; 0.3288 0.9953 0.9917; 0.5006 0.2554 0.0077; 0.3302 0.1755 0.2419; 0.5066 0.4041 0.2434; 0.5043 0.2491 0.4915; 0.3305 0.1555 0.7554; 0.3266 0.4913 0.0239; 0.4985 0.7485 0.0045; 0.5057 0.9278 0.2592; 0.5104 0.7541 0.5059; 0.4985 0.9130 0.7533; 0.8307 0.2561 0.9874; 0.6697 0.1597 0.2590; 0.6728 0.9956 0.5038; 0.8352 0.2466 0.5032; 0.6643 0.1646 0.7373; 0.8393 0.4200 0.7515; 0.6675 0.5025 0.0013; 0.8452 0.7501 0.9936; 0.8390 0.9230 0.2597; 0.6783 0.5018 0.5075; 0.8381 0.7523 0.5082; 0.6781 0.6729 0.7490; 0.8426 0.9141 0.7473", "Sr": "0.3313 0.0172 0.4992; 0.5057 0.3985 0.7569; 0.3285 0.6632 0.7609; 0.6684 0.0086 0.9885", "Hf": "0.3269 0.6731 0.2337; 0.3289 0.4855 0.4731; 0.8426 0.4125 0.2462; 0.6738 0.6755 0.2493", "N": "0.9961 0.0040 0.1870; 0.1573 0.2483 0.1813; 0.9977 0.1642 0.4372; 0.1325 0.4119 0.4309; 0.9985 0.0055 0.6884; 0.1616 0.2416 0.6905; 0.9949 0.1664 0.9370; 0.1697 0.4141 0.9406; 0.0138 0.5093 0.1831; 0.1493 0.7619 0.1936; 0.9940 0.6616 0.4413; 0.1356 0.9072 0.4275; 0.0026 0.4997 0.6964; 0.1354 0.7663 0.6818; 0.0067 0.6636 0.9387; 0.1623 0.9151 0.9495; 0.3323 0.0044 0.1982; 0.5086 0.2404 0.1927; 0.3276 0.2227 0.4178; 0.5286 0.4140 0.4370; 0.3251 0.9913 0.7293; 0.4907 0.2048 0.6655; 0.3349 0.1702 0.9465; 0.4954 0.4243 0.9920; 0.3294 0.4827 0.2195; 0.5041 0.7670 0.1912; 0.3327 0.6768 0.4451; 0.5264 0.9051 0.4381; 0.3042 0.4741 0.6605; 0.5299 0.7594 0.6847; 0.3264 0.6592 0.0072; 0.4720 0.8949 0.9356; 0.6737 0.9995 0.2196; 0.8317 0.2391 0.1823; 0.6731 0.1653 0.4446; 0.8357 0.4142 0.4465; 0.6738 0.9972 0.7005; 0.8343 0.2541 0.6890; 0.6595 0.2129 0.9155; 0.8388 0.4242 0.9476; 0.6664 0.4992 0.1915; 0.8480 0.7588 0.1871; 0.6750 0.6647 0.4469; 0.8358 0.9137 0.4481; 0.6971 0.5155 0.6881; 0.8380 0.7511 0.6926; 0.6690 0.6679 0.9498; 0.8660 0.9010 0.9281"}}, "run_times": ["one phase's search with PET-MAD, and its r²SCAN+rVV10 relaxations in our DFT code, 6 runs (96 atoms): 117 to 258 s each on 8 vCPUs (AMD EPYC 9755, Intel Xeon).", "one route's r²SCAN+rVV10 relaxations and elastic bands in our DFT code, with starts and steps from PET-MAD (96 atoms): 1,211 s on 8 vCPUs (AMD EPYC 9755).", "r²SCAN+rVV10 single points in our DFT code, with a search for lower electronic states and Bader charges (96 atoms): 678 s on 8 vCPUs (AMD EPYC 9755).", "the phases, bands and saddle relaxed again in r²SCAN, in our DFT code, with steps from PET-MAD (96 atoms): 406 s on 8 vCPUs (AMD EPYC 9755).", "r²SCAN single points in our DFT code, with a search for lower electronic states (96 atoms): 363 s on 8 vCPUs (AMD EPYC 9755).", "the phases, bands and saddle relaxed again in PBEsol, in our DFT code, with steps from PET-MAD (96 atoms): 461 s on 8 vCPUs (AMD EPYC 9755).", "PBEsol single points in our DFT code, with a search for lower electronic states (96 atoms): 102 s on 8 vCPUs (AMD EPYC 9755).", "the phases, bands and saddle relaxed again in LDA, in our DFT code, with steps from PET-MAD (96 atoms): 363 s on 8 vCPUs (AMD EPYC 9755).", "LDA single points in our DFT code, with a search for lower electronic states (96 atoms): 74 s on 8 vCPUs (AMD EPYC 9755).", "HSE06 single points in our DFT code, with a search for lower electronic states (96 atoms): 37 s on one H100."]}